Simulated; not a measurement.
{"material": "amorphous In₇₈Ga₁₆Zn₆ oxide", "family": "amorphous oxide semiconductors", "design": {"base": "In", "second": "Zn", "second_percent": 6, "third": "Ga", "third_percent": 16, "fourth": null, "fourth_percent": 0}, "nominal_atomic_percent": {"Ga": 6.48, "In": 31.58, "O": 59.51, "Zn": 2.43}, "method": "One cell of this glass, which learned potentials quenched from the melt and DFT then relaxed. One cell's values scatter about the glass's. Springs kept the hot anions from pairing. So fast a quench leaves more disorder than a real glass has, and the composition may really crystallise or unmix. VASP then calculated the cells in r²SCAN+rVV10 at one k-point, without spin. A cell counts as relaxed if no force is over 0.15 eV/Å. A learned potential proposes how the ions follow a strain or a field, and directions in which it slides are pinned. That can leave one cell's modulus a fifth too high. The moduli are Voigt's averages, an upper bound. Neighbours are counted within 1.32 times the cation's usual distance to its three nearest anions, and their means are over the cations. The mean bond length averages each kind of bond's median. The formation energy is from the elements' crystals and molecules, whose runs had their own cutoff and k-meshes, with no correction. The electrons' responses are plain r²SCAN's. The spectrum is of independent electrons on a finer mesh, with the empty bands raised by HSE06's shift. Tauc's line is fitted where α is 30,000 to 200,000 per cm, and no gap is given where it ends well below the cells' lowest transitions. The index is at 633 nm, from ε∞ in a finite field, with that spectrum's dispersion.", "check_against_measurements": {"summary": "Against measurements on dense films and bulk glasses of oxides and oxynitrides, this method's mean error, and its root-mean-square error in a change, were: density 1% low and 5% (45 cases); Young's modulus 18% low and 21% (29 cases); index 1% high and 3% (34 cases); dielectric constant κ 3% low and 37% (76 cases); Tauc gap 13% low and 23% (31 cases, and 1 with no value). Over amorphous materials of all sorts, they were 1% high and 2% for 50 bond lengths, and 1% high and 13% for 53 coordination numbers. No formation energy or thermal conductivity was compared.", "properties": {"density": {"bar": "met", "least_change_taken_as_resolved": "12%"}, "Young's modulus": {"bar": "missed, with an error in a change of 21% (23% among films), against a bar of 11% and 64% for predicting no change", "least_change_taken_as_resolved": "26%"}, "refractive index": {"bar": "missed, with an error in a change of 4.1% among films, against a bar of 3.5% and 19% for predicting no change", "least_change_taken_as_resolved": "7%"}, "dielectric constant κ": {"bar": "missed, with an error in a change of 37% (45% among films), against a bar of 15% and 90% for predicting no change", "least_change_taken_as_resolved": "57%"}, "mean bond length": {"bar": "missed, with an error in a change of 2.7% among films, against a bar of 2% and 22% for predicting no change", "least_change_taken_as_resolved": "4%"}, "mean coordination number": {"bar": "missed, with an error in a change of 13% (15% among films), against a bar of 10% and 69% for predicting no change", "least_change_taken_as_resolved": "17%"}}}, "atoms_in_the_cell": {"Ga": 7, "In": 31, "O": 59, "Zn": 2}, "density_g_per_cm3": 6.613, "youngs_modulus_gpa": 108.842, "mean_coordination": 5.475, "mean_bond_length_angstrom": 2.122, "formation_energy_ev_per_atom": -1.807, "bulk_modulus_gpa": 105.692, "shear_modulus_gpa": 40.968, "failures": [], "structure_from_the_learned_potential": {"cubic_cell_side_angstrom": 10.91, "positions_angstrom": {"Ga": [[10.561, 10.223, 9.591], [2.312, 10.185, 7.753], [0.059, 2.633, 9.274], [2.731, 2.173, 7.331], [1.056, 1.766, 3.829], [8.508, 8.156, 9.988], [10.836, 10.638, 6.184]], "In": [[10.506, 3.103, 6.177], [8.09, 1.094, 10.633], [5.569, 4.039, 1.683], [5.814, 9.307, 0.442], [3.403, 6.631, 2.18], [7.671, 3.339, 7.986], [10.141, 5.844, 8.113], [0.521, 1.117, 1.016], [7.186, 10.347, 7.876], [3.058, 4.152, 4.122], [5.34, 1.822, 5.037], [8.122, 10.091, 2.335], [4.332, 1.158, 2.145], [2.632, 9.214, 0.204], [8.297, 1.077, 5.592], [0.625, 8.664, 3.1], [2.696, 10.15, 4.651], [1.865, 7.201, 5.609], [10.885, 4.863, 3.268], [4.365, 4.815, 7.14], [0.104, 6.72, 0.294], [7.638, 4.779, 5.186], [8.794, 2.263, 2.643], [4.798, 1.131, 9.796], [5.608, 6.106, 10.217], [9.464, 7.953, 5.318], [5.979, 9.463, 4.85], [8.443, 4.691, 0.006], [2.816, 3.961, 10.469], [7.918, 7.04, 2.433], [4.648, 8.456, 8.088]], "O": [[3.846, 2.928, 5.966], [6.539, 8.789, 3.039], [4.194, 6.446, 8.557], [0.131, 6.724, 4.382], [6.248, 8.575, 6.719], [8.98, 10.027, 6.165], [0.461, 10.273, 7.924], [6.749, 7.602, 9.283], [6.855, 5.679, 1.162], [4.433, 2.526, 0.439], [5.511, 10.007, 9.255], [9.652, 3.909, 9.275], [7.753, 0.774, 3.674], [3.171, 5.613, 5.669], [4.674, 5.238, 3.209], [8.53, 9.995, 9.38], [9.123, 1.888, 7.302], [9.165, 4.611, 6.71], [9.714, 5.747, 1.66], [1.268, 2.667, 10.667], [2.704, 8.156, 3.793], [6.365, 5.287, 6.817], [9.439, 8.643, 3.166], [7.771, 8.44, 0.795], [10.526, 1.207, 5.031], [3.221, 9.008, 6.511], [9.085, 3.84, 3.98], [1.926, 5.163, 2.569], [2.829, 2.147, 3.311], [8.99, 7.402, 7.267], [9.412, 0.52, 1.417], [6.322, 0.244, 6.127], [1.173, 10.573, 10.699], [6.987, 2.867, 5.85], [4.146, 5.214, 0.494], [2.725, 8.779, 9.065], [7.828, 2.927, 0.929], [4.349, 7.862, 0.618], [4.565, 10.889, 4.055], [3.301, 0.735, 8.387], [1.32, 10.812, 3.006], [1.986, 0.568, 6.149], [7.906, 6.682, 4.47], [10.364, 8.536, 10.323], [6.792, 1.501, 8.971], [1.416, 5.606, 10.059], [1.545, 7.83, 1.375], [1.011, 2.825, 7.705], [1.012, 3.546, 4.741], [0.017, 2.554, 2.44], [5.634, 2.509, 3.091], [0.983, 6.653, 7.415], [3.645, 3.435, 8.571], [4.039, 10.688, 0.628], [6.67, 0.19, 0.989], [9.218, 6.386, 9.941], [10.079, 1.151, 9.9], [6.814, 4.486, 9.517], [0.594, 9.151, 5.267]], "Zn": [[2.238, 6.827, 8.832], [7.158, 6.919, 7.416]]}}, "structure_relaxed_by_dft": {"cubic_cell_side_angstrom": 10.875, "positions_angstrom": {"Ga": [[10.522, 10.209, 9.559], [2.292, 10.124, 7.718], [0.054, 2.64, 9.246], [2.686, 2.151, 7.274], [1.073, 1.78, 3.824], [8.497, 8.139, 9.964], [10.792, 10.63, 6.143]], "In": [[10.441, 3.12, 6.125], [8.047, 1.116, 10.606], [5.573, 4.018, 1.677], [5.804, 9.288, 0.374], [3.415, 6.614, 2.18], [7.629, 3.346, 7.969], [10.13, 5.823, 8.106], [0.536, 1.1, 1.036], [7.173, 10.281, 7.836], [3.086, 4.133, 4.113], [5.312, 1.786, 5.011], [8.074, 10.064, 2.337], [4.375, 1.13, 2.107], [2.621, 9.177, 0.191], [8.244, 1.074, 5.586], [0.611, 8.623, 3.072], [2.674, 10.136, 4.598], [1.891, 7.18, 5.577], [10.872, 4.842, 3.256], [4.362, 4.765, 7.143], [0.106, 6.691, 0.303], [7.579, 4.761, 5.162], [8.783, 2.25, 2.66], [4.766, 1.162, 9.71], [5.576, 6.109, 10.215], [9.44, 7.926, 5.328], [5.912, 9.382, 4.844], [8.414, 4.685, 0.033], [2.813, 3.932, 10.458], [7.883, 7.031, 2.448], [4.632, 8.409, 8.053]], "O": [[3.836, 2.914, 5.945], [6.503, 8.743, 3.036], [4.185, 6.402, 8.54], [0.138, 6.702, 4.367], [6.228, 8.501, 6.692], [8.935, 9.995, 6.159], [0.445, 10.241, 7.882], [6.715, 7.605, 9.272], [6.834, 5.68, 1.177], [4.432, 2.515, 0.428], [5.481, 9.995, 9.186], [9.598, 3.905, 9.263], [7.702, 0.771, 3.669], [3.206, 5.603, 5.662], [4.703, 5.229, 3.218], [8.498, 9.976, 9.363], [9.093, 1.899, 7.278], [9.116, 4.626, 6.696], [9.678, 5.737, 1.679], [1.267, 2.646, 10.644], [2.722, 8.13, 3.759], [6.358, 5.241, 6.835], [9.396, 8.619, 3.17], [7.752, 8.431, 0.802], [10.456, 1.22, 4.971], [3.223, 8.988, 6.455], [9.072, 3.824, 4.009], [1.947, 5.14, 2.558], [2.851, 2.126, 3.286], [8.985, 7.408, 7.294], [9.383, 0.52, 1.425], [6.277, 0.214, 6.11], [1.191, 10.556, 10.638], [6.94, 2.852, 5.833], [4.119, 5.195, 0.519], [2.714, 8.725, 9.022], [7.784, 2.93, 0.962], [4.352, 7.829, 0.595], [4.551, 10.833, 4.016], [3.269, 0.714, 8.329], [1.305, 10.78, 2.952], [1.948, 0.604, 6.075], [7.882, 6.664, 4.485], [10.357, 8.519, 10.312], [6.767, 1.512, 8.928], [1.375, 5.553, 10.008], [1.555, 7.789, 1.365], [0.984, 2.838, 7.661], [1.043, 3.547, 4.741], [0.03, 2.581, 2.43], [5.634, 2.501, 3.087], [0.991, 6.63, 7.369], [3.636, 3.377, 8.562], [4.021, 10.65, 0.591], [6.623, 0.208, 0.997], [9.187, 6.369, 9.924], [10.031, 1.163, 9.873], [6.776, 4.483, 9.521], [0.597, 9.133, 5.233]], "Zn": [[2.236, 6.772, 8.803], [7.161, 6.871, 7.424]]}}, "run_times": ["melt and quench on the learned potential PET-MAD-S 1.6 (with VASP's single points, to correct its pressure), 6 runs (99 to 101 atoms): 2,326 to 4,974 s each on 16 vCPUs (AMD EPYC, Intel Xeon).", "r²SCAN+rVV10 relaxation in VASP, 6 runs (99 to 101 atoms): 3,772 to 13,208 s each on 16 vCPUs (AMD EPYC).", "r²SCAN response to a field in VASP, 4 runs (99 to 101 atoms): 1,508 to 3,685 s each on 16 vCPUs (AMD EPYC, Intel Xeon).", "r²SCAN+rVV10 force constants in VASP, 4 runs (99 to 101 atoms): 1,393 to 2,377 s each on 16 vCPUs (AMD EPYC, Intel Xeon).", "r²SCAN+rVV10 elastic constants in VASP, 6 runs (99 to 101 atoms): 2,789 to 6,022 s each on 16 vCPUs (AMD EPYC, Intel Xeon).", "HSE06 levels in VASP, 4 runs (99 to 101 atoms): 262 to 497 s each on 16 vCPUs (AMD EPYC, Intel Xeon).", "r²SCAN optical spectrum in VASP, 4 runs (99 to 101 atoms): 1,320 to 2,041 s each on 16 vCPUs (AMD EPYC, Intel Xeon).", "r²SCAN response to a field in VASP (again, by damped steps, as the Born charges had missed their sum rule) (101 atoms): 3,428 s on 16 vCPUs (Intel Xeon)."]}